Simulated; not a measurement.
{"formula": "Cr2ZrSbO8", "space_group": "Cmmm", "property": "phonon spectrum", "method": {"name": "harmonic phonons by finite displacements in r²SCAN+U", "program": "Our DFT code for the forces and phonopy 4.13 for the dynamical matrices, with our own scripts for the force constants, their interpolation and the sums", "known_error": "In our tests of r²SCAN, 11 of 136 crystals with a measured structure had an imaginary mode, and in 7 crystals whose lowest mode was at 20i to 73i cm⁻¹, VASP's lay within 9 cm⁻¹ of it. Those tests had phonopy's usual interpolation, and not this one, which hasn't been tested against measurement. It's least sure for the softest sound waves, which it can make too stiff or too soft, above all in layers, chains or molecules."}, "notes": ["The force constants are from frozen waves at 6 distinct wavevectors, on a superlattice that is at least 9 Å across.", "The electrons are smeared by 0.15 eV, which weakens any anomaly that comes from the Fermi surface.", "The zone's boundary is listed only where a wave doubles the cell.", "r²SCAN can invent an imaginary mode in a magnetic metal: in our test it gave a stable ferromagnet (hcp Co) a large one, in two programs.", "The k-points can move a metal's low modes far: in our tests a denser mesh raised one by half in one metal, and made a large imaginary one real in another.", "A negative frequency is an imaginary one.", "Wavevectors q are in the reciprocal axes of the conventional cell.", "The values leave out spin–orbit coupling.", "The remaining notes are on the crystal's structure and ground state.", "r²SCAN+U can choose the wrong magnetic order, or give one to a crystal that really has none."], "caution": "Some of these results are doubtful; see the notes after them.", "values": {"has_imaginary_modes": true, "most_imaginary_frequency_cm-1": -207, "most_imaginary_at": "q = (0, 0, 1/2)", "highest_frequency_cm-1": 783, "optical_frequencies_at_gamma_cm-1": [66, 78, 126, 184, 223, 250, 273, 288, 295, 298, 308, 317, 318, 330, 357, 361, 374, 380, 400, 412, 445, 452, 522, 528, 535, 540, 567, 580, 590, 638, 657, 703, 783], "frequencies_at_zone_boundary_cm-1": {"q = (0, 0, 1/2)": [-207, 66, 96, 105, 112, 185, 208, 215, 229, 234, 251, 266, 297, 307, 315, 317, 356, 359, 362, 369, 393, 404, 405, 438, 470, 478, 531, 544, 550, 561, 577, 588, 617, 671, 717, 771], "q = (1, 0, 0)": [-32, 80, 101, 111, 155, 175, 184, 253, 263, 264, 266, 283, 286, 290, 320, 320, 325, 351, 361, 402, 404, 433, 440, 465, 479, 515, 525, 533, 543, 545, 576, 587, 606, 659, 708, 766], "q = (1, 0, 1/2)": [65, 86, 138, 143, 205, 206, 220, 239, 248, 249, 259, 272, 277, 280, 280, 305, 314, 323, 400, 412, 414, 415, 450, 464, 476, 488, 496, 534, 555, 556, 566, 589, 619, 659, 708, 761], "q = (1/2, 1/2, 0)": [72, 112, 128, 162, 164, 188, 205, 211, 233, 234, 260, 263, 289, 300, 304, 325, 338, 359, 378, 405, 415, 426, 429, 460, 470, 513, 527, 536, 555, 581, 594, 607, 633, 653, 669, 770], "q = (1/2, 1/2, 1/2)": [111, 138, 157, 159, 173, 175, 217, 218, 230, 251, 292, 293, 295, 299, 315, 318, 320, 335, 357, 359, 402, 434, 450, 469, 479, 487, 498, 552, 569, 586, 603, 610, 626, 640, 707, 742]}, "dispersion_cm-1": {"(ζ, 0, 0)": {"ζ = 0": [0, 0, 0, 66, 78, 126, 184, 223, 250, 273, 288, 295, 298, 308, 317, 318, 330, 357, 361, 374, 380, 400, 412, 445, 452, 522, 528, 535, 540, 567, 580, 590, 638, 657, 703, 783], "ζ = 1/2*": [46, 78, 83, 109, 183, 186, 188, 218, 252, 269, 275, 287, 295, 315, 316, 326, 329, 331, 354, 393, 418, 433, 448, 450, 472, 522, 526, 537, 542, 572, 573, 610, 623, 659, 671, 755], "ζ = 1": [-32, 80, 101, 111, 155, 175, 184, 253, 263, 264, 266, 283, 286, 290, 320, 320, 325, 351, 361, 402, 404, 433, 440, 465, 479, 515, 525, 533, 543, 545, 576, 587, 606, 659, 708, 766]}, "(0, ζ, 0)": {"ζ = 0": [0, 0, 0, 66, 78, 126, 184, 223, 250, 273, 288, 295, 298, 308, 317, 318, 330, 357, 361, 374, 380, 400, 412, 445, 452, 522, 528, 535, 540, 567, 580, 590, 638, 657, 703, 783], "ζ = 1/2*": [68, 74, 106, 149, 160, 187, 195, 214, 223, 226, 262, 268, 299, 300, 301, 332, 357, 370, 377, 388, 396, 411, 419, 462, 465, 516, 520, 535, 554, 555, 590, 592, 621, 652, 712, 777], "ζ = 1": [-32, 80, 101, 111, 155, 175, 184, 253, 263, 264, 266, 283, 286, 290, 320, 320, 325, 351, 361, 402, 404, 433, 440, 465, 479, 515, 525, 533, 543, 545, 576, 587, 606, 659, 708, 766]}, "(0, 0, ζ)": {"ζ = 0": [0, 0, 0, 66, 78, 126, 184, 223, 250, 273, 288, 295, 298, 308, 317, 318, 330, 357, 361, 374, 380, 400, 412, 445, 452, 522, 528, 535, 540, 567, 580, 590, 638, 657, 703, 783], "ζ = 1/4*": [-127, 53, 54, 85, 120, 147, 153, 216, 251, 252, 266, 293, 300, 302, 333, 333, 342, 346, 357, 371, 391, 396, 409, 439, 465, 490, 531, 545, 555, 564, 572, 587, 627, 665, 711, 777], "ζ = 1/2": [-207, 66, 96, 105, 112, 185, 208, 215, 229, 234, 251, 266, 297, 307, 315, 317, 356, 359, 362, 369, 393, 404, 405, 438, 470, 478, 531, 544, 550, 561, 577, 588, 617, 671, 717, 771]}}, "density_of_states": {"bin_width_cm-1": 40, "percent_of_modes": [0, 2, 5, 5, 5, 8, 8, 9, 8, 6, 7, 7, 5, 6, 7, 4, 3, 3, 1, 2], "percent_imaginary": 0.2}, "mean_frequency_cm-1": null, "zero_point_energy_meV_per_atom": null, "vibrational_entropy_J_per_K_mol_atoms": null, "isochoric_heat_capacity_J_per_K_mol_atoms": null}, "structure": {"cell": {"a": 6.519, "b": 6.518, "c": 6.215}, "sites": [["Cr", "4k", 0, 0, 0.25], ["Zr", "2b", 0.5, 0, 0], ["Sb", "2c", 0.5, 0, 0.5], ["O", "4g", 0.1821, 0, 0], ["O", "4h", 0.1932, 0, 0.5], ["O", "8n", 0, 0.2993, 0.2608]], "relaxed_in": "r²SCAN+U (U = 1 eV on Cr)", "starting_structure": "a calculated one from the Alexandria database"}, "ground_state": {"method": "r²SCAN+U", "program": "our DFT code", "energy_above_hull_meV_per_atom": 90, "magnetic_order": "ferromagnetic"}, "notes_on_the_results": {"notes": ["For the interpolation, each force constant is shared among its pair's periodic images, with weights that fall as the seventh power of their distance, and the shares are then adjusted to meet Born and Huang's conditions of rotational invariance and zero stress. That leaves the modes at the superlattice's own wavevectors as they were calculated.", "The imaginary modes weren't calculated again with more k-points, although too few can make one where the bands are steep.", "There are imaginary modes at 2 of the 6 wavevectors that were calculated. The lowest calculated mode is 207i cm⁻¹ at q = (0, 0, 1/2). It has 77% of its kinetic energy on O and 20% on Zr, and moves the atoms mostly along a. O moves furthest. So the crystal, as calculated, would distort at 0 K, unless zero-point motion prevents it. Heat can make such a structure stable, which harmonic phonons can't show.", "The sums over the modes don't count as values, since they need every mode to be real. With every imaginary mode, which is 0.2% of all, taken as a real one of the same size, the sums over the zone give a mean frequency of 380 cm⁻¹, a zero-point energy of 70.6 meV per atom, and at 298 K an entropy of 17.0 and a heat capacity of 18.6 J/(K·mol of atoms). The lowest gap in the spectrum runs from 718 to 730 cm⁻¹.", "It's calculated as a metal, without LO–TO splitting, so if the real crystal has a gap, the top of each band of modes may be too low.", "The forces are those of its calculated ferromagnetic order at 0 K.", "The dispersion's lines are in the reciprocal axes of the conventional cell, and run from Γ up to the wave that doubles the primitive cell. A point with * is interpolated, which is least sure for the lowest branches, and can make a real mode imaginary, or an imaginary one real. On a superlattice under 10 Å across, a low mode with * can be off by half or more, as one was in our test of HfVGe.", "The remaining notes are on the crystal's structure and ground state.", "The ground state's Fermi level lies about 0.6 eV below a gap of about 1.3 eV, with 1 hole between them for every 12 atoms.", "The crystal comes out as a metal with its U, which suits insulators: a U favours moments, and an order of charges or orbitals that would open a gap can be missed."]}, "run_times": {"this_property": ["Our DFT code, r²SCAN+U single point, 55 runs (spin-polarised): from 20 s (12 atoms, 512 k-points) to 4.7 min (24 atoms, 256 k-points) on 16 vCPUs, summing to 2.0 h.", "phonopy, phonon spectrum and thermal properties from given force constants (12 atoms): 2 s on 4 vCPUs (AMD EPYC).", "phonopy, phonon spectrum and thermal properties from given force constants (12 atoms): 2 s on 1 vCPU (Intel Xeon).", "phonopy, phonon density of states from given force constants (12 atoms): 1 s on 1 vCPU (Intel Xeon).", "phonopy, phonon dispersion from given force constants (12 atoms): 1 s on 1 vCPU (Intel Xeon).", "Together these used 32 vCPU-hours."]}}